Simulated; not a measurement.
{"material": "amorphous Zr₀.₆Ga₀.₄O₁.₈ on Si", "family": "amorphous insulators on silicon, germanium and other cubic channels", "design": {"channel": "Si", "host": "Zr", "guest": "Ga", "share": 0.4, "nitrogen": 0}, "what": "one cell of amorphous Zr₀.₆Ga₀.₄O₁.₈", "formula": "Ga16Zr24O72", "method": "Quenched from the melt with the learned potential PET-MAD, which also gave the vibrations, and relaxed with its cell in r²SCAN (our DFT code). The gap with vibrations is from one snapshot, so its difference from the gap at rest is noisy. A gap is at Γ. It passes over one filled level for every 20 anions, and up to as many empty ones that are spread over fewer than ten atoms. The optical permittivity is from r²SCAN in VASP.", "check_against_measurements": {"summary": "This method failed its check, against internal photoemission from one group on 12 channels and photoemission from seven groups on silicon. Between channels, a change in the insulator's conduction edge over the channel's valence edge was 0.68 eV off (root mean square), where 0.5 was allowed and predicting no change gives 0.70. A change of insulator was 0.69 eV off for electrons, against 0.64, and 0.87 for holes, against 0.92. Without silica, both were about twice as far off as predicting no change. Against internal photoemission, the conduction edges of insulators other than silica lay 0.5 eV too low on silicon, on average, and 0.5 eV too high on germanium. Barriers for holes were 0.7 eV too high on average, and Al₂O₃'s and HfO₂'s on silicon 0.9 to 2.3 eV too high. Nine of the alloy channels weren't compared, SiGe among them. The channel's gap, which the barrier for electrons subtracts, is unchecked, as are the density, the permittivity and the bonds.", "properties": {}}, "caveats": ["By our own rule, a cell is partly crystallised if its cations' strongest Bragg peak is over half a perfect crystal's. Glassy ones have 0.15 to 0.4 of it, and some lie between.", "The hybrid's gaps of these glasses can miss those of real films by about 2 eV either way. Silica's is 9.9 eV against a measured 8.9 (Afanas'ev and Stesmans, 2000)."], "quench_ps": 14.4, "partly_crystallised": false, "density_g_cm3": 4.899, "optical_permittivity_zz": 3.985, "gap_ev": {"r2scan": 3.974, "hse06": 5.08, "dielectric_dependent_pbe0": 5.841, "dielectric_dependent_pbe0_with_vibrations": 5.628}, "cations": {"Ga": {"anions_around": 4.5, "median_bond_angstrom": 1.873}, "Zr": {"anions_around": 6.292, "median_bond_angstrom": 2.123}}, "largest_force_left_ev_angstrom": 0.046, "structure_from_learned_potential": {"lattice_angstrom": [[11.538, 0.0, 0.0], [0.0, 11.538, 0.0], [0.0, 0.0, 11.538]], "sites_fractional": [["O", 0.6076, 0.3436, 0.7572], ["O", 0.0591, 0.0079, 0.2419], ["O", 0.9357, 0.8289, 0.1104], ["Zr", 0.0438, 0.1215, 0.4912], ["Ga", 0.1938, 0.0855, 0.2889], ["O", 0.3417, 0.1616, 0.739], ["O", 0.1336, 0.2244, 0.3431], ["Zr", 0.3727, 0.9402, 0.108], ["Ga", 0.6568, 0.5106, 0.3998], ["O", 0.9823, 0.1121, 0.0488], ["Ga", 0.1207, 0.4359, 0.8977], ["O", 0.7439, 0.5254, 0.7265], ["O", 0.1701, 0.5574, 0.2627], ["Ga", 0.9822, 0.8549, 0.2652], ["Ga", 0.8338, 0.416, 0.8093], ["Ga", 0.8995, 0.3577, 0.3384], ["Zr", 0.0364, 0.8717, 0.7233], ["O", 0.1765, 0.4716, 0.7257], ["Zr", 0.8702, 0.43, 0.0832], ["O", 0.2564, 0.3308, 0.5235], ["O", 0.3074, 0.6631, 0.7888], ["O", 0.9183, 0.1981, 0.3853], ["Zr", 0.2912, 0.5985, 0.623], ["Zr", 0.3172, 0.6859, 0.9537], ["O", 0.3527, 0.3335, 0.3262], ["O", 0.8838, 0.0841, 0.5768], ["O", 0.8836, 0.9568, 0.3538], ["Ga", 0.9085, 0.0211, 0.9406], ["O", 0.7654, 0.0423, 0.1637], ["O", 0.4049, 0.5725, 0.2275], ["O", 0.843, 0.3191, 0.68], ["O", 0.4653, 0.6449, 0.6206], ["O", 0.6918, 0.1023, 0.7289], ["O", 0.5918, 0.3861, 0.09], ["O", 0.6514, 0.6117, 0.2774], ["Zr", 0.4575, 0.4064, 0.1929], ["Zr", 0.9076, 0.1103, 0.2245], ["O", 0.8689, 0.5004, 0.2453], ["O", 0.9773, 0.4828, 0.8225], ["O", 0.0238, 0.4415, 0.4076], ["O", 0.2825, 0.7651, 0.5071], ["Ga", 0.7761, 0.4317, 0.5862], ["O", 0.0199, 0.3601, 0.0111], ["O", 0.4994, 0.9942, 0.7611], ["O", 0.986, 0.5762, 0.0576], ["O", 0.096, 0.2058, 0.625], ["Zr", 0.3309, 0.9929, 0.8215], ["Zr", 0.5486, 0.5086, 0.7123], ["O", 0.4939, 0.2241, 0.5625], ["O", 0.2249, 0.5165, 0.9895], ["Zr", 0.9713, 0.7382, 0.975], ["O", 0.1176, 0.6182, 0.5554], ["O", 0.7734, 0.3584, 0.9401], ["O", 0.1516, 0.7243, 0.0215], ["O", 0.6654, 0.9019, 0.5384], ["Ga", 0.1365, 0.5828, 0.1098], ["Ga", 0.8376, 0.1618, 0.7059], ["O", 0.9381, 0.1404, 0.83], ["Ga", 0.0347, 0.2178, 0.9411], ["O", 0.344, 0.8594, 0.9435], ["O", 0.1029, 0.7764, 0.3582], ["Zr", 0.2324, 0.2897, 0.6916], ["O", 0.6045, 0.4486, 0.5535], ["O", 0.3, 0.0755, 0.9693], ["O", 0.7815, 0.4113, 0.4315], ["O", 0.8174, 0.7104, 0.8759], ["O", 0.3598, 0.3029, 0.0978], ["O", 0.906, 0.5462, 0.5889], ["O", 0.0028, 0.9021, 0.8921], ["O", 0.7614, 0.5734, 0.0565], ["Zr", 0.9841, 0.6222, 0.4309], ["Zr", 0.6665, 0.9234, 0.7815], ["Zr", 0.5294, 0.1843, 0.7264], ["Zr", 0.8152, 0.694, 0.6862], ["O", 0.4804, 0.6744, 0.0317], ["O", 0.3282, 0.7837, 0.1978], ["Ga", 0.1697, 0.8725, 0.4745], ["Zr", 0.4415, 0.3648, 0.4846], ["O", 0.7582, 0.9864, 0.9279], ["Ga", 0.6044, 0.365, 0.9336], ["O", 0.1554, 0.2805, 0.8567], ["Ga", 0.0394, 0.5528, 0.6863], ["O", 0.3925, 0.4346, 0.6647], ["O", 0.5109, 0.0514, 0.05], ["O", 0.3169, 0.5324, 0.451], ["Ga", 0.7902, 0.6464, 0.203], ["Zr", 0.5205, 0.714, 0.205], ["O", 0.5044, 0.2381, 0.9021], ["Zr", 0.6518, 0.9481, 0.0771], ["O", 0.5523, 0.4011, 0.3468], ["O", 0.8419, 0.8845, 0.7078], ["O", 0.6969, 0.6453, 0.5081], ["O", 0.6477, 0.7499, 0.7164], ["O", 0.1996, 0.9223, 0.7361], ["O", 0.3186, 0.062, 0.2075], ["O", 0.4751, 0.733, 0.3822], ["Zr", 0.2961, 0.6775, 0.3404], ["O", 0.011, 0.7037, 0.7562], ["O", 0.1987, 0.0253, 0.4391], ["O", 0.904, 0.756, 0.5374], ["Zr", 0.5696, 0.7533, 0.5286], ["Zr", 0.1957, 0.3887, 0.3725], ["Ga", 0.412, 0.182, 0.0183], ["O", 0.5737, 0.5293, 0.8857], ["O", 0.8769, 0.2856, 0.1902], ["O", 0.6879, 0.7658, 0.1202], ["Zr", 0.8366, 0.9229, 0.5167], ["O", 0.5226, 0.8905, 0.1901], ["O", 0.0403, 0.9372, 0.556], ["O", 0.8956, 0.7151, 0.3045], ["O", 0.6028, 0.8447, 0.9254], ["Zr", 0.6543, 0.6751, 0.9559]]}, "structure_after_r2scan": {"lattice_angstrom": [[11.424, 0.02, -0.45], [0.02, 11.373, -0.199], [-0.45, -0.199, 11.649]], "sites_fractional": [["O", 0.612, 0.336, 0.7674], ["O", 0.0626, 0.9895, 0.2129], ["O", 0.9255, 0.7871, 0.1328], ["Zr", 0.0268, 0.1103, 0.49], ["Ga", 0.1889, 0.0725, 0.289], ["O", 0.3386, 0.1565, 0.7325], ["O", 0.113, 0.2149, 0.3108], ["Zr", 0.3663, 0.9469, 0.1141], ["Ga", 0.6543, 0.5238, 0.3953], ["O", 0.9864, 0.1242, 0.0487], ["Ga", 0.1207, 0.4284, 0.9027], ["O", 0.7473, 0.5229, 0.7294], ["O", 0.1768, 0.5443, 0.2492], ["Ga", 0.987, 0.8592, 0.2715], ["Ga", 0.8353, 0.4078, 0.8111], ["Ga", 0.9052, 0.3682, 0.3492], ["Zr", 0.0241, 0.8634, 0.7244], ["O", 0.1796, 0.4684, 0.705], ["Zr", 0.8868, 0.4435, 0.0878], ["O", 0.256, 0.3096, 0.5081], ["O", 0.3091, 0.6641, 0.7818], ["O", 0.9117, 0.21, 0.3895], ["Zr", 0.2896, 0.5937, 0.6164], ["Zr", 0.3181, 0.6873, 0.9453], ["O", 0.3511, 0.3261, 0.3169], ["O", 0.8728, 0.0719, 0.5682], ["O", 0.919, 0.986, 0.362], ["Ga", 0.9118, 0.0249, 0.9399], ["O", 0.777, 0.0501, 0.1684], ["O", 0.399, 0.5755, 0.2141], ["O", 0.8358, 0.3095, 0.6791], ["O", 0.467, 0.6356, 0.6212], ["O", 0.6916, 0.0966, 0.7313], ["O", 0.5843, 0.3909, 0.0899], ["O", 0.6589, 0.6202, 0.2732], ["Zr", 0.4521, 0.4077, 0.1887], ["Zr", 0.9247, 0.1239, 0.2232], ["O", 0.9024, 0.5495, 0.2652], ["O", 0.9846, 0.4705, 0.8141], ["O", 0.0364, 0.4476, 0.4174], ["O", 0.2946, 0.7652, 0.5063], ["Ga", 0.7758, 0.4244, 0.5814], ["O", 0.0297, 0.3557, 0.0117], ["O", 0.4983, 0.9909, 0.7629], ["O", 0.0003, 0.5709, 0.0432], ["O", 0.0857, 0.2073, 0.6211], ["Zr", 0.3288, 0.9917, 0.8224], ["Zr", 0.5525, 0.4994, 0.7104], ["O", 0.495, 0.2114, 0.5588], ["O", 0.2353, 0.5188, 0.9793], ["Zr", 0.9699, 0.7366, 0.9764], ["O", 0.112, 0.6389, 0.5674], ["O", 0.7817, 0.3695, 0.9471], ["O", 0.1562, 0.7275, 0.0189], ["O", 0.6658, 0.892, 0.5048], ["Ga", 0.1548, 0.5849, 0.101], ["Ga", 0.8364, 0.1494, 0.6989], ["O", 0.9459, 0.1305, 0.8252], ["Ga", 0.0538, 0.2112, 0.939], ["O", 0.3449, 0.8625, 0.9467], ["O", 0.1002, 0.7634, 0.3612], ["Zr", 0.2295, 0.2899, 0.6801], ["O", 0.608, 0.4318, 0.5589], ["O", 0.287, 0.0804, 0.964], ["O", 0.781, 0.4228, 0.4235], ["O", 0.8074, 0.7157, 0.8806], ["O", 0.3469, 0.3062, 0.088], ["O", 0.9024, 0.5404, 0.5888], ["O", 0.0016, 0.8969, 0.9019], ["O", 0.7709, 0.5816, 0.0675], ["Zr", 0.9749, 0.6277, 0.4347], ["Zr", 0.6685, 0.9254, 0.7922], ["Zr", 0.5253, 0.1784, 0.725], ["Zr", 0.8077, 0.6904, 0.6904], ["O", 0.4814, 0.6748, 0.0336], ["O", 0.3249, 0.7911, 0.2043], ["Ga", 0.1696, 0.865, 0.4861], ["Zr", 0.442, 0.3535, 0.4808], ["O", 0.7599, 0.992, 0.9417], ["Ga", 0.607, 0.3662, 0.9373], ["O", 0.1626, 0.279, 0.8508], ["Ga", 0.0396, 0.5516, 0.687], ["O", 0.3935, 0.4238, 0.6568], ["O", 0.5034, 0.0577, 0.0558], ["O", 0.3071, 0.5259, 0.4463], ["Ga", 0.8008, 0.6761, 0.2113], ["Zr", 0.5192, 0.7198, 0.2074], ["O", 0.503, 0.2363, 0.9015], ["Zr", 0.6493, 0.9558, 0.0822], ["O", 0.5434, 0.4145, 0.3502], ["O", 0.8383, 0.8891, 0.7117], ["O", 0.6874, 0.6418, 0.5162], ["O", 0.6441, 0.7631, 0.7074], ["O", 0.1916, 0.9159, 0.7427], ["O", 0.3183, 0.0668, 0.2189], ["O", 0.4745, 0.7183, 0.3798], ["Zr", 0.2949, 0.6729, 0.3346], ["O", 0.0016, 0.6962, 0.7722], ["O", 0.1829, 0.0185, 0.4371], ["O", 0.907, 0.7524, 0.5622], ["Zr", 0.5582, 0.7556, 0.5329], ["Zr", 0.1925, 0.3763, 0.3582], ["Ga", 0.4065, 0.1883, 0.0084], ["O", 0.5771, 0.5317, 0.8842], ["O", 0.8883, 0.3098, 0.1974], ["O", 0.6855, 0.7773, 0.128], ["Zr", 0.8355, 0.9036, 0.4943], ["O", 0.523, 0.8983, 0.1935], ["O", 0.0407, 0.9274, 0.5605], ["O", 0.8663, 0.7641, 0.3487], ["O", 0.6016, 0.847, 0.9299], ["Zr", 0.6536, 0.6775, 0.9667]]}, "run_times": ["r²SCAN and HSE06 on the channel's crystal in our DFT code (8 atoms): 26 s on 16 vCPUs (Intel Xeon).", "melt, quench and vibrations of the glass with PET-MAD, 6 runs (112 atoms): 2,018 to 3,136 s each on 4 vCPUs (AMD EPYC).", "r²SCAN relaxation of the glass in our DFT code, 6 runs (112 atoms): 100 to 1,210 s each on 16 vCPUs (AMD EPYC, Intel Xeon).", "levels of the glass in our DFT code, once with HSE06 and twice with dielectric-dependent PBE0, 6 runs (112 atoms): 332 to 694 s each on 16 vCPUs (AMD EPYC, Intel Xeon).", "melt and quench of the insulator on the channel with PET-MAD, 10 runs (216 atoms): 695 to 1,770 s each on 16 vCPUs (AMD EPYC, Intel Xeon).", "r²SCAN relaxation of the stack in our DFT code, 10 runs (216 atoms): 104 to 413 s each on 16 vCPUs (AMD EPYC, Intel Xeon)."]}